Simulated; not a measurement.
{"material": "In₀.₀₆₂₅Al₀.₁₂₅Ga₀.₈₁₂₅N/AlN on GaN(0001)", "family": "junctions of wurtzite nitrides and oxides", "design": {"substrate": "GaN", "face": "0001", "first": "In0.0625Al0.125Ga0.8125N", "second": "AlN"}, "junction": "In₀.₀₆₂₅Al₀.₁₂₅Ga₀.₈₁₂₅N/AlN on GaN(0001)", "substrate": "GaN", "face": "0001", "method": "VASP. Each layer is strained to the substrate's lattice and relaxed in r²SCAN+rVV10. Its band edges are HSE06's, plus the shift that spin–orbit coupling gives the valence edge in r²SCAN. A superlattice of the two, relaxed in r²SCAN, lines them up. An alloy's conduction edge is the centre of its lowest unfolded valley.", "check_against_measurements": {"summary": "Against ten measured wurtzite junctions, all with GaN or ZnO as one side, changes in the barrier for holes were worse than predicting none. That comes from ScAlN on GaN, which missed a second-hand value (Jin et al., 2020, as quoted by Lonergan et al., 2026) by 0.79 eV. Our DFT code gives the same barrier within 0.01, and the cause is unchecked. Scandium was left out of these rules after that was seen. The other nine missed by 0.07 on average, where their measured barriers average only 0.11 and none is over 0.25, so they miss the bar too. Of four barriers for electrons, two came out at about half the measured value, and one at over twice it. Larger barriers are unchecked, and the gaps weren't scored.", "properties": {"barrier for electrons": {"bar": "missed, with only four measured junctions against the six needed, which were 0.18 eV off on barriers that average 0.33", "least_change_taken_as_resolved": "0.35 eV"}, "barrier for holes": {"bar": "missed, with an error in a change of 0.25 eV, or 0.09 without one junction with scandium, where predicting no change has 0.17 and the bar is half of that", "least_change_taken_as_resolved": "0.35 eV"}}, "failed": {"barrier for holes, counting one junction with scandium, which was then left out of the family": "an error in a change of 0.25 eV, against a bar of 0.09 and 0.17 for predicting no change"}}, "limits": "The atoms are at rest and the interfaces abrupt. Each layer is taken as coherent and uniform, whether or not it could be grown so. This method's gaps are mostly too small, by up to about 0.3 eV in cubic III–V compounds, 0.5 in cubic II–VI ones and 0.9 in ZnO, so it can close a narrow gap that is really open. On this polar face the layers' polarisation gives them fields. The barriers are the steps at the interfaces, without those. An alloy's small cell can split its top valence bands without any strain, which lifts its valence edge. The small cell also mixes the valleys, so the conduction edge can lie 0.3 eV above the cell's lowest level, and is then uncertain by about 0.1. The line-up is the mean over two cuts of the alloy's cell, of which the first is shown.", "definition": "A barrier is the step in energy that a carrier meets in passing from the first layer into the second, as the mean of the superlattice's two interfaces. For electrons it is the second layer's conduction edge less the first's, and for holes the first layer's valence edge less the second's.", "barriers_eV": {"HSE06": {"electrons": 1.405, "holes": 0.514}, "HSE06 with spin–orbit coupling": {"electrons": 1.405, "holes": 0.512}}, "alignment_as_calculated": "of type I, with both carriers in the first layer", "fields_along_0001_in_the_superlattices_layers_MV_per_cm": [-5.8, 6.7], "first_layer": {"material": "In0.0625Al0.125Ga0.8125N", "cell": "one special quasirandom structure of 32 atoms", "unstrained_a_by_Vegards_law_A": 3.194, "mean_strain_in_plane_percent": -0.38, "strain_along_growth_axis_percent": 0.31, "mean_tensile_stress_in_plane_GPa": -1.6, "mean_bond_lengths_A": {"Al–N": 1.896, "Ga–N": 1.948, "In–N": 2.091}, "band_gap_eV": {"HSE06": 3.161, "HSE06 with spin–orbit coupling": 3.163}, "HSE06_valleys_above_conduction_edge_eV": {"Γ": [0.0], "U": [2.12, 2.12, 2.12], "K": [2.96], "M": [3.13, 3.1, 3.08]}, "r2SCAN_splitting_of_top_two_valence_bands_by_strain_and_the_cells_low_symmetry_eV": 0.028, "structure_before_relaxing": {"cell_A": [[6.364, 0.0, 0.0], [-3.182, 5.511, 0.0], [0.0, 0.0, 10.399]], "symbols": ["Al", "N", "Ga", "N", "Ga", "N", "Ga", "N", "Ga", "N", "Al", "N", "Ga", "N", "Ga", "N", "Ga", "N", "Ga", "N", "Ga", "N", "Ga", "N", "Ga", "N", "Ga", "N", "In", "N", "Ga", "N"], "positions_A": [[0.0, 1.837, 1.3], [0.0, 1.837, 3.25], [1.591, 0.919, 3.9], [1.591, 0.919, 0.65], [0.0, 1.837, 6.5], [0.0, 1.837, 8.45], [1.591, 0.919, 9.1], [1.591, 0.919, 5.85], [-1.591, 4.593, 1.3], [-1.591, 4.593, 3.25], [0.0, 3.674, 3.9], [0.0, 3.674, 0.65], [-1.591, 4.593, 6.5], [-1.591, 4.593, 8.45], [0.0, 3.674, 9.1], [0.0, 3.674, 5.85], [3.182, 1.837, 1.3], [3.182, 1.837, 3.25], [4.773, 0.919, 3.9], [4.773, 0.919, 0.65], [3.182, 1.837, 6.5], [3.182, 1.837, 8.45], [4.773, 0.919, 9.1], [4.773, 0.919, 5.85], [1.591, 4.593, 1.3], [1.591, 4.593, 3.25], [3.182, 3.674, 3.9], [3.182, 3.674, 0.65], [1.591, 4.593, 6.5], [1.591, 4.593, 8.45], [3.182, 3.674, 9.1], [3.182, 3.674, 5.85]]}, "structure_after_relaxing": {"cell_A": [[6.364, 0.0, 0.0], [-3.182, 5.511, 0.0], [0.0, 0.0, 10.408]], "symbols": ["Al", "N", "Ga", "N", "Ga", "N", "Ga", "N", "Ga", "N", "Al", "N", "Ga", "N", "Ga", "N", "Ga", "N", "Ga", "N", "Ga", "N", "Ga", "N", "Ga", "N", "Ga", "N", "In", "N", "Ga", "N"], "positions_A": [[0.005, 1.837, 1.309], [0.011, 1.872, 3.201], [1.584, 0.921, 3.892], [1.551, 0.938, 0.661], [-0.008, 1.85, 6.482], [-0.003, 1.843, 8.449], [1.587, 0.919, 9.103], [1.59, 0.919, 5.858], [-1.588, 4.602, 1.311], [-1.556, 4.585, 3.256], [-0.014, 3.659, 3.85], [-0.009, 3.629, 0.699], [-1.581, 4.579, 6.481], [-1.585, 4.589, 8.455], [-0.016, 3.662, 9.159], [-0.094, 3.616, 5.728], [3.173, 1.831, 1.3], [3.171, 1.831, 3.237], [4.781, 0.938, 3.855], [4.81, 0.946, 0.704], [3.191, 1.84, 6.494], [3.187, 1.836, 8.465], [4.779, 0.939, 9.157], [4.775, 1.026, 5.788], [1.588, 4.591, 1.307], [1.557, 4.573, 3.276], [3.197, 3.668, 3.866], [3.19, 3.672, 0.682], [1.578, 4.589, 6.516], [1.587, 4.594, 8.631], [3.199, 3.668, 9.145], [3.274, 3.621, 5.799]]}}, "second_layer": {"material": "AlN", "cell": "four atoms", "unstrained_a_by_Vegards_law_A": 3.102, "mean_strain_in_plane_percent": 2.58, "strain_along_growth_axis_percent": -1.56, "mean_tensile_stress_in_plane_GPa": 11.5, "mean_bond_lengths_A": {"Al–N": 1.913}, "band_gap_eV": {"HSE06": 5.08, "HSE06 with spin–orbit coupling": 5.08}, "HSE06_valleys_above_conduction_edge_eV": {"Γ": [0.0], "U": [1.04, 1.04, 1.04], "K": [1.26], "M": [1.55, 1.55, 1.55]}, "r2SCAN_splitting_of_top_two_valence_bands_eV": 0.531, "structure_before_relaxing": {"cell_A": [[3.182, 0.0, 0.0], [-1.591, 2.756, 0.0], [0.0, 0.0, 4.895]], "symbols": ["Al", "N", "Al", "N"], "positions_A": [[0.0, 1.837, 1.224], [0.0, 1.837, 3.059], [1.591, 0.919, 3.671], [1.591, 0.919, 0.612]]}, "structure_after_relaxing": {"cell_A": [[3.182, 0.0, 0.0], [-1.591, 2.756, 0.0], [0.0, 0.0, 4.892]], "symbols": ["Al", "N", "Al", "N"], "positions_A": [[0.0, 1.837, 1.189], [-0.0, 1.837, 3.092], [1.591, 0.919, 3.635], [1.591, 0.919, 0.646]]}}, "superlattice_before_relaxing": {"cell_A": [[6.364, 0.0, 0.0], [-3.182, 5.511, 0.0], [0.0, 0.0, 30.289]], "symbols": ["Al", "N", "Ga", "N", "Ga", "N", "Ga", "N", "Ga", "N", "Al", "N", "Ga", "N", "Ga", "N", "Ga", "N", "Ga", "N", "Ga", "N", "Ga", "N", "Ga", "N", "Ga", "N", "In", "N", "Ga", "N", "Al", "N", "Ga", "N", "Ga", "N", "Al", "N", "Ga", "N", "Ga", "N", "Ga", "N", "Ga", "N", "Al", "N", "Al", "N", "Al", "N", "Al", "N", "Al", "N", "Al", "N", "Al", "N", "Al", "N", "Al", "N", "Al", "N", "Al", "N", "Al", "N", "Al", "N", "Al", "N", "Al", "N", "Al", "N", "Al", "N", "Al", "N", "Al", "N", "Al", "N", "Al", "N", "Al", "N", "Al", "N", "Al", "N"], "positions_A": [[0.005, 1.837, 1.309], [0.011, 1.872, 3.201], [1.584, 0.921, 3.892], [1.551, 0.938, 0.661], [-0.008, 1.85, 6.482], [-0.003, 1.843, 8.449], [1.587, 0.919, 9.103], [1.59, 0.919, 5.858], [-1.588, 4.602, 1.311], [-1.556, 4.585, 3.256], [-0.014, 3.659, 3.85], [-0.009, 3.629, 0.699], [-1.581, 4.579, 6.481], [-1.585, 4.589, 8.455], [-0.016, 3.662, 9.159], [-0.094, 3.616, 5.728], [3.173, 1.831, 1.3], [3.171, 1.831, 3.237], [4.781, 0.938, 3.855], [4.81, 0.946, 0.704], [3.191, 1.84, 6.494], [3.187, 1.836, 8.465], [4.779, 0.939, 9.157], [4.775, 1.026, 5.788], [1.588, 4.591, 1.307], [1.557, 4.573, 3.276], [3.197, 3.668, 3.866], [3.19, 3.672, 0.682], [1.578, 4.589, 6.516], [1.587, 4.594, 8.631], [3.199, 3.668, 9.145], [3.274, 3.621, 5.799], [0.005, 1.837, 11.717], [0.011, 1.872, 13.609], [1.584, 0.921, 14.3], [1.551, 0.938, 11.069], [-1.588, 4.602, 11.719], [-1.556, 4.585, 13.664], [-0.014, 3.659, 14.258], [-0.009, 3.629, 11.107], [3.173, 1.831, 11.708], [3.171, 1.831, 13.645], [4.781, 0.938, 14.263], [4.81, 0.946, 11.112], [1.588, 4.591, 11.715], [1.557, 4.573, 13.684], [3.197, 3.668, 14.274], [3.19, 3.672, 11.09], [0.0, 1.837, 16.801], [0.0, 1.837, 18.704], [1.591, 0.919, 19.247], [1.591, 0.919, 16.258], [0.0, 1.837, 21.693], [0.0, 1.837, 23.596], [1.591, 0.919, 24.14], [1.591, 0.919, 21.15], [0.0, 1.837, 26.586], [0.0, 1.837, 28.489], [1.591, 0.919, 29.032], [1.591, 0.919, 26.042], [-1.591, 4.593, 16.801], [-1.591, 4.593, 18.704], [0.0, 3.674, 19.247], [0.0, 3.674, 16.258], [-1.591, 4.593, 21.693], [-1.591, 4.593, 23.596], [0.0, 3.674, 24.14], [0.0, 3.674, 21.15], [-1.591, 4.593, 26.586], [-1.591, 4.593, 28.489], [0.0, 3.674, 29.032], [0.0, 3.674, 26.042], [3.182, 1.837, 16.801], [3.182, 1.837, 18.704], [4.773, 0.919, 19.247], [4.773, 0.919, 16.258], [3.182, 1.837, 21.693], [3.182, 1.837, 23.596], [4.773, 0.919, 24.14], [4.773, 0.919, 21.15], [3.182, 1.837, 26.586], [3.182, 1.837, 28.489], [4.773, 0.919, 29.032], [4.773, 0.919, 26.042], [1.591, 4.593, 16.801], [1.591, 4.593, 18.704], [3.182, 3.674, 19.247], [3.182, 3.674, 16.258], [1.591, 4.593, 21.693], [1.591, 4.593, 23.596], [3.182, 3.674, 24.14], [3.182, 3.674, 21.15], [1.591, 4.593, 26.586], [1.591, 4.593, 28.489], [3.182, 3.674, 29.032], [3.182, 3.674, 26.042]]}, "superlattice_after_relaxing": {"cell_A": [[6.364, 0.0, 0.0], [-3.182, 5.511, 0.0], [0.0, 0.0, 30.289]], "symbols": ["Al", "N", "Ga", "N", "Ga", "N", "Ga", "N", "Ga", "N", "Al", "N", "Ga", "N", "Ga", "N", "Ga", "N", "Ga", "N", "Ga", "N", "Ga", "N", "Ga", "N", "Ga", "N", "In", "N", "Ga", "N", "Al", "N", "Ga", "N", "Ga", "N", "Al", "N", "Ga", "N", "Ga", "N", "Ga", "N", "Ga", "N", "Al", "N", "Al", "N", "Al", "N", "Al", "N", "Al", "N", "Al", "N", "Al", "N", "Al", "N", "Al", "N", "Al", "N", "Al", "N", "Al", "N", "Al", "N", "Al", "N", "Al", "N", "Al", "N", "Al", "N", "Al", "N", "Al", "N", "Al", "N", "Al", "N", "Al", "N", "Al", "N", "Al", "N"], "positions_A": [[0.002, 1.839, 1.288], [0.007, 1.875, 3.196], [1.583, 0.923, 3.868], [1.552, 0.938, 0.671], [-0.006, 1.85, 6.471], [0.0, 1.843, 8.455], [1.589, 0.92, 9.102], [1.59, 0.921, 5.854], [-1.589, 4.597, 1.291], [-1.557, 4.583, 3.253], [-0.017, 3.659, 3.841], [-0.001, 3.635, 0.675], [-1.581, 4.582, 6.47], [-1.583, 4.591, 8.462], [-0.014, 3.662, 9.15], [-0.095, 3.617, 5.731], [3.176, 1.834, 1.282], [3.174, 1.834, 3.235], [4.78, 0.941, 3.844], [4.808, 0.936, 0.683], [3.19, 1.84, 6.485], [3.187, 1.837, 8.474], [4.781, 0.94, 9.149], [4.775, 1.029, 5.793], [1.585, 4.592, 1.308], [1.555, 4.574, 3.288], [3.197, 3.668, 3.857], [3.178, 3.679, 0.664], [1.579, 4.59, 6.503], [1.59, 4.595, 8.636], [3.202, 3.669, 9.138], [3.275, 3.621, 5.805], [0.004, 1.84, 11.72], [0.004, 1.878, 13.631], [1.585, 0.922, 14.284], [1.553, 0.938, 11.091], [-1.585, 4.597, 11.721], [-1.554, 4.575, 13.688], [0.002, 3.668, 14.272], [-0.007, 3.628, 11.114], [3.18, 1.834, 11.71], [3.181, 1.836, 13.665], [4.782, 0.92, 14.273], [4.813, 0.948, 11.12], [1.589, 4.592, 11.7], [1.556, 4.573, 13.677], [3.181, 3.676, 14.283], [3.194, 3.672, 11.098], [-0.0, 1.843, 16.789], [-0.0, 1.84, 18.683], [1.591, 0.917, 19.242], [1.589, 0.919, 16.247], [-0.0, 1.836, 21.7], [-0.001, 1.836, 23.593], [1.59, 0.918, 24.155], [1.59, 0.917, 21.137], [-0.002, 1.837, 26.607], [-0.003, 1.837, 28.499], [1.585, 0.92, 29.066], [1.59, 0.918, 26.049], [-1.584, 4.588, 16.783], [-1.587, 4.59, 18.679], [0.0, 3.674, 19.25], [0.001, 3.67, 16.186], [-1.592, 4.592, 21.7], [-1.593, 4.592, 23.594], [-0.001, 3.674, 24.153], [-0.0, 3.673, 21.141], [-1.591, 4.592, 26.611], [-1.591, 4.593, 28.506], [-0.001, 3.671, 29.067], [-0.001, 3.674, 26.047], [3.184, 1.836, 16.793], [3.183, 1.835, 18.685], [4.773, 0.917, 19.243], [4.776, 0.919, 16.242], [3.181, 1.836, 21.697], [3.181, 1.837, 23.592], [4.772, 0.918, 24.154], [4.773, 0.917, 21.138], [3.181, 1.836, 26.614], [3.182, 1.835, 28.51], [4.776, 0.918, 29.072], [4.771, 0.918, 26.047], [1.586, 4.589, 16.782], [1.587, 4.59, 18.679], [3.182, 3.674, 19.241], [3.182, 3.673, 16.248], [1.591, 4.592, 21.7], [1.591, 4.592, 23.593], [3.181, 3.673, 24.156], [3.182, 3.674, 21.136], [1.588, 4.593, 26.611], [1.587, 4.594, 28.506], [3.179, 3.676, 29.063], [3.181, 3.673, 26.051]]}, "run_times": ["r²SCAN+rVV10 relaxation of a strained layer in VASP, 2 runs (4 to 32 atoms): 103 to 1,391 s each on 16 vCPUs (AMD EPYC, Intel Xeon).", "r²SCAN and HSE06 levels of a strained layer in VASP, 2 runs (4 to 32 atoms): 64 to 3,114 s each on 16 vCPUs (AMD EPYC, Intel Xeon).", "r²SCAN levels of a strained layer, without and with spin–orbit coupling, in VASP, 2 runs (4 to 32 atoms): 24 to 1,214 s each on 16 vCPUs (AMD EPYC, Intel Xeon).", "r²SCAN relaxation of the superlattice in VASP, 2 runs (96 atoms): 1,861 to 3,837 s each on 60 vCPUs (AMD EPYC)."]}